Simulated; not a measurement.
{"formula": "LaAu3Ga3", "space_group": "Pmmn", "property": "electric field gradients and quadrupole couplings", "method": {"name": "r²SCAN", "program": "dft", "known_error": "These runs use's own PAW data, which differ from the ground state's."}, "notes": ["The gradients are for atoms at rest. Vzz is the tensor's principal value of largest size. A coupling is the size of eQVzz/h, for the isotope's tabulated quadrupole moment Q (Stone, IAEA, INDC(NDS)-0833, 2021). A site's number counts its element's sites in the structure's order.", "Spin–orbit coupling is left out, which can move the gradients at and beside Au. In our tests it moved some heavy elements' by next to nothing, and Bi's in Bi₂Se₃ by over half."], "caution": "Some of these results are doubtful; see the notes after them.", "values": {"sites": {"La": {"Vzz_1e21_V_per_m2": -5.56, "asymmetry": 0.19, "isotope": "139La", "quadrupole_coupling_size_MHz": 27.7, "highest_NQR_line_MHz": 5.91}, "Au1": {"Vzz_1e21_V_per_m2": 7.29, "asymmetry": 0.01, "Vzz_axis": "along c (towards a neighbouring Ga)", "isotope": "197Au", "quadrupole_coupling_size_MHz": 96.4, "highest_NQR_line_MHz": 48.2}, "Au2": {"Vzz_1e21_V_per_m2": 23.9, "asymmetry": 0.6, "Vzz_axis": "along b", "isotope": "197Au", "quadrupole_coupling_size_MHz": 316, "highest_NQR_line_MHz": 167}, "Ga1": {"Vzz_1e21_V_per_m2": 2.02, "asymmetry": 0.9, "isotope": "69Ga", "quadrupole_coupling_size_MHz": 8.37, "highest_NQR_line_MHz": 4.72}, "Ga2": {"Vzz_1e21_V_per_m2": -3.96, "asymmetry": 0.22, "isotope": "69Ga", "quadrupole_coupling_size_MHz": 16.4, "highest_NQR_line_MHz": 8.25}}}, "structure": {"origin_choice": 2, "cell": {"a": 4.52, "b": 6.969, "c": 8.745}, "sites": [["La", "2a", 0.25, 0.25, 0.2479], ["Au", "2b", 0.25, 0.75, 0.0685], ["Au", "4e", 0.25, 0.019, 0.5989], ["Ga", "2b", 0.25, 0.75, 0.3781], ["Ga", "4e", 0.25, 0.0526, 0.8895]], "relaxed_in": "r²SCAN", "starting_structure": "a guess, made by putting other elements into another crystal's structure, and relaxing or resizing it with learned potentials"}, "ground_state": {"method": "r²SCAN", "program": "dft", "energy_above_hull_meV_per_atom": 0, "magnetic_order": "none"}, "notes_on_the_results": {"notes": ["By Löwdin's projections in the DFT code, Au1's d orbitals hold 9.51 electrons, and dxy + dx²−y² − (dxz + dyz)/2 − dz² is −0.03, with z along the axis of Vzz; Au2's d orbitals hold 9.60 electrons, and dxy + dx²−y² − (dxz + dyz)/2 − dz² is −0.03, with z along the axis of Vzz. These counts move charge from anions to cations, so they compare only between sites with like neighbours, and to about 0.03 electron. A positive imbalance makes Vzz more positive, but uneven p orbitals, which aren't counted, often outweigh it.", "The gradient at Au1 and Au2 is less sure than the known error says. Those of linear gold(I) were 11 to 38% too small, and those of square-planar gold(III) up to 1.9 mm/s off, most of all where the measured one is near zero.", "At La, Ga1 and Ga2, a coarser mesh of k-points may change the gradient by up to a quarter, or by 0.04 × 10²¹ V/m² where it is small.", "Where the asymmetry is near 1, Vzz's sign and axis say little."]}, "run_times": {"this_property": ["r²SCAN single point with electric field gradients (14 atoms, 700 k-points): 3.0 min on 4 vCPUs (Intel Xeon).", "r²SCAN single point with electric field gradients on a coarser k-mesh as a check (14 atoms, 320 k-points): 1.8 min on 4 vCPUs (Intel Xeon).", "r²SCAN single point (14 atoms, 320 k-points): 14 s on 16 vCPUs (AMD EPYC).", "Together these used 23 vCPU-minutes."]}}